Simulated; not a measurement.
{"formula": "C6H11Cl5OZr", "space_group": "P-1", "property": "band gap", "method": {"name": "HSE06, without phonons or spin–orbit coupling, but for the values that name the coupling", "program": "dft", "known_error": "In our tests on crystals of molecules or rare-gas atoms, HSE06's gap was 2 to 4.6 eV narrower than our G₀W₀'s and 3.8 narrower than one measured band gap, though 0.3 above one edge of absorption."}, "notes": ["HSE06's band edges were sought on its k-mesh, at points where the ground state's bands lie at or near their edges, and where its own levels pointed to a narrower gap. So a place that symmetry doesn't fix is usually taken from those bands, and is only rough.", "Coordinates of k are in the reciprocal axes of the conventional cell."], "values": {"band_gap_eV": 4.74, "gap_type": "indirect", "valence_top_at": "zone-boundary point k = (0.5, 0.5, 0.5)", "conduction_bottom_at": "near k = (−0.34, 0.21, 0.53)", "least_direct_gap_eV": 4.8, "least_direct_gap_at": "near k = (−0.39, 0.34, 0.53)", "band_gap_with_spin_orbit_eV": 4.74}, "structure": {"cell": {"a": 6.339, "b": 8.765, "c": 12.04, "alpha": 76.66, "beta": 86.94, "gamma": 77.48}, "sites": [["Zr", "2i", 0.1299, 0.3853, 0.1509], ["H", "2i", 0.0854, 0.4059, 0.5859], ["H", "2i", 0.1152, 0.1075, 0.6149], ["H", "2i", 0.2826, 0.404, 0.4773], ["H", "2i", 0.3078, 0.1037, 0.5044], ["H", "2i", 0.2877, 0.9147, 0.3588], ["H", "2i", 0.316, 0.4854, 0.5953], ["H", "2i", 0.309, 0.7046, 0.3807], ["H", "2i", 0.3696, 0.9745, 0.6405], ["H", "2i", 0.3606, 0.7882, 0.4944], ["H", "2i", 0.435, 0.0787, 0.8036], ["H", "2i", 0.4727, 0.2797, 0.7853], ["C", "2i", 0.1542, 0.2593, 0.8059], ["C", "2i", 0.2591, 0.3898, 0.5693], ["C", "2i", 0.2877, 0.0946, 0.5962], ["C", "2i", 0.3728, 0.2041, 0.7631], ["C", "2i", 0.3812, 0.2239, 0.6297], ["C", "2i", 0.3791, 0.7973, 0.4025], ["O", "2i", 0.0802, 0.3986, 0.8093], ["Cl", "2i", 0.0074, 0.8809, 0.1529], ["Cl", "2i", 0.0158, 0.7742, 0.691], ["Cl", "2i", 0.2008, 0.5993, 0.9715], ["Cl", "2i", 0.3386, 0.1793, 0.0673], ["Cl", "2i", 0.4116, 0.4351, 0.2503]], "relaxed_in": "r²SCAN+rVV10", "starting_structure": "a measured one from the Crystallography Open Database"}, "ground_state": {"method": "r²SCAN+rVV10", "program": "dft", "energy_above_hull_meV_per_atom": 69, "band_gap_eV": 3.79, "magnetic_order": "none"}, "notes_on_the_results": {"notes": ["Spin–orbit coupling doesn't change the gap in r²SCAN on this structure, and so is taken not to change HSE06's."]}, "run_times": {"this_property": ["HSE06 single point with band energies (48 atoms, 12 k-points, bands at 9 k-points): 56 s on 32 vCPUs (Intel Xeon).", "r²SCAN single point, 2 runs (48 atoms): 5 s (18 k-points) and 27 s (72 k-points) on 16 vCPUs.", "r²SCAN single point with band energies, 3 runs (48 atoms, 18 k-points): from 11 s (bands at 53 k-points) to 21 s (bands at 111 k-points) on 16 vCPUs, summing to 48 s.", "r²SCAN+SOC single point with band energies (48 atoms, 18 k-points, with a search for the band edges over many further k-points): 30 s on 16 vCPUs (Intel Xeon).", "Together these used 59 vCPU-minutes.", "Of these, the runs added for a study of the band edges with spin–orbit coupling (methods run: r²SCAN, r²SCAN+SOC) used 29 vCPU-minutes.", "A calculation may also rest on runs that weren't added for it."]}}